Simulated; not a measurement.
{"formula": "MnGa2I6Cl2", "space_group": "C2/m", "property": "magnetic ordering temperature, exchange couplings and magnons", "method": {"name": "r²SCAN+U+rVV10 (U = 1.7 eV on Mn) fit to collinear orders' energies, with a classical Monte Carlo", "program": "The DFT code and UppASD 6.0.2", "known_error": "On oxides and fluorides with a U it was mostly too low, and came within a quarter of the measured ordering temperature for 7 of 9 in our first test but only 1 of 11 in a second, where it gave 0.1 to 2 times the measured one, and it was far too high for a ferromagnetic iodide."}, "notes": ["These values belong to the calculated collinear order, which may well not be the real one, and another order would have others.", "The couplings are from the energies of collinear orders, with the relaxed crystal held. 10 runs were made, in cells of up to 22 atoms. The k-meshes have 12 to 18 points.", "The magnons are from linear spin-wave theory without anisotropy.", "The Curie–Weiss temperature is much rougher than an ordering temperature, and can have the wrong sign where couplings compete.", "A coupling's neighbours are the number of such pairs that an atom of its first site has, on average.", "With the same couplings, quantum spins S would have mean-field and Curie–Weiss temperatures (S + 1)/S times as large as these classical ones.", "With a U the couplings and magnons may still be too strong. Classical spins order too low, which can hide that in the temperature.", "The values leave out spin–orbit coupling.", "The remaining notes are on the crystal's structure and ground state.", "In our tests on five chlorides and bromides, the gap in r²SCAN with a U was up to 1.5 eV too narrow.", "With spin–orbit coupling a gap in r²SCAN+U+rVV10 is usually too narrow, so it needn't be nearer the real one than the gap without.", "r²SCAN+U+rVV10 can choose the wrong magnetic order, or give one to a crystal that really has none."], "caution": "The crystal's structure or ground state is in some doubt; see the notes after the results.", "values": {"neel_temperature_K": 1.2, "mean_field_temperature_K": 1.9, "curie_weiss_temperature_K": -1.9, "model_keeps_the_order": true, "magnon_bandwidth_meV": 0.2, "fastest_magnon_speed_km_per_s": 0.15, "slowest_magnon_speed_km_per_s": 0.09, "mean_spins_with_what_they_induce_μB": {"Mn": 5.0}, "chief_couplings": [{"pair": "Mn–Mn", "distance_Å": 6.33, "neighbours": 2, "spins": "opposed", "J_meV": -0.15}, {"pair": "Mn–Mn", "distance_Å": 8.13, "neighbours": 4, "spins": "opposed", "J_meV": -0.05}]}, "structure": {"cell": {"a": 12.976, "b": 9.809, "c": 6.333, "beta": 97.61}, "sites": [["Mn", "2a", 0, 0, 0], ["Ga", "4i", 0.1966, 0, 0.6339], ["I", "4i", 0.3894, 0, 0.7365], ["I", "8j", 0.1054, 0.2064, 0.7767], ["Cl", "4i", 0.1676, 0, 0.2766]], "relaxed_in": "r²SCAN+U+rVV10 (U = 1.7 eV on Mn)", "starting_structure": "a calculated one from the Open Quantum Materials Database"}, "ground_state": {"method": "r²SCAN+U+rVV10", "program": "dft", "energy_above_hull_meV_per_atom": 25, "magnetic_order": "antiferromagnetic", "kind_of_order_is_decided_in_this_method": false}, "notes_on_the_results": {"notes": ["They are fitted to E = −Σ J e·e over pairs of unit vectors, so a positive J favours parallel spins. There are 2 couplings, out to 8.1 Å, which take in those of longer bonds. The fit misses the energies by 0.01 meV per spin, where those energies span 0.50 meV per spin.", "All of one atom's couplings add up to: Mn +0.49 meV. In such a sum each counts as positive where it favours this order. In the model, parallel spins lie 0.49 meV per spin above this order, with the structure held.", "In the model this order is stable against every small turn, so no spiral, canting or other order lies lower.", "The remaining notes are on the crystal's structure and ground state.", "The magnetic order is undecided, since the lowest states are too close to rank with confidence.", "The ground state's band edges weren't searched for again with spin–orbit coupling, so its gap with that may be too wide."]}, "run_times": {"this_property": ["r²SCAN+U+rVV10 single point, 10 runs (22 atoms, spin-polarised): from 13 s (16 k-points) to 24 s (18 k-points) on 16 vCPUs (Intel Xeon), summing to 2.8 min.", "UppASD, classical Heisenberg Monte Carlo temperature scan with the model's ground state and spin waves (2 spins and 6 couplings per cell, supercells of some thousands of spins): 18 s on 16 vCPUs (Intel Xeon).", "Together these used 50 vCPU-minutes."]}}